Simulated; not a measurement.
{"formula": "Na2PuSn3Se6", "space_group": "C2/m", "property": "magnetic ground state among collinear orders", "method": {"name": "r²SCAN+rVV10", "program": "dft", "known_error": "On compounds of Ce, Yb and the actinides in our tests, it told rightly whether a magnet has a net moment or is an antiferromagnet in 29 of 41, and gave moments to 30 of 43 that have no magnetic order."}, "notes": ["The moments are spins alone, and a site's is that within a sphere whose radius is about 0.4 of its atom's shortest bond.", "A label such as Se2 counts that element's sites, in the structure's order.", "The values with spin–orbit coupling rest on a further run, with no atom moved and the spins started along c. All the others leave it out. A small change in an actinide's spin doesn't show that the coupling matters little.", "A partly filled 5f shell has several states in r²SCAN, and a calculation can end in one that is up to 0.1 eV per atom above the lowest, with another gap and another ranking of the magnetic orders.", "The moments on plutonium are the spins alone, without the orbital moment, which opposes the spin and is usually as large or larger. The real moments on plutonium, and their order, may be quite different, or they may vanish. With five 5f electrons plutonium's real moment is about 1 μB at most, and with six it is zero, so a larger spin here doesn't mean a larger real moment.", "The fillings of the 5f orbitals in these states weren't compared, so some of the difference between them may not be a coupling of the spins.", "r²SCAN puts the filled 5f levels of plutonium too high and the empty ones too low, so the real gap may be much wider than r²SCAN's.", "The ground state's band edges weren't searched for again with spin–orbit coupling, so its gap with that may be too wide. The ground state's two gaps alone don't show whether spin–orbit coupling has inverted the bands."], "caution": "Some of these results are doubtful; see the notes after them.", "values": {"magnetic_order": "antiferromagnetic", "kind_of_order_is_decided_in_this_method": true, "net_moment_μB_per_formula_unit": 0.0, "site_moments_μB": {"Pu": [4.48, -4.48], "Se2": [0.06, -0.06]}, "with_spin_orbit": {"sizes_of_spin_moments_μB": {"Pu": 4.2}}, "without_it_on_the_same_k_points": {"sizes_of_spin_moments_μB": {"Pu": 4.48}}, "list_of_orders": [{"order": "the ground state's order (spins opposed in none of the Pu–Pu pairs at 7.22 Å and all at 7.36 Å)", "energy_meV_per_magnetic_atom": -35}, {"order": "spins opposed in all of the Pu–Pu pairs at 7.22 Å and all at 7.36 Å", "energy_meV_per_magnetic_atom": -34}, {"order": "spins opposed in half of the Pu–Pu pairs at 7.22 Å and none at 7.36 Å", "energy_meV_per_magnetic_atom": -31}, {"order": "spins opposed in half of the Pu–Pu pairs at 7.22 Å and all at 7.36 Å", "energy_meV_per_magnetic_atom": -18.7}, {"order": "parallel spins", "energy_meV_per_magnetic_atom": 0}]}, "structure": {"cell": {"a": 7.277, "b": 12.475, "c": 7.359, "beta": 108.55}, "sites": [["Na", "4g", 0, 0.3318, 0], ["Pu", "2a", 0, 0, 0], ["Sn", "2d", 0, 0.5, 0.5], ["Sn", "4h", 0, 0.1635, 0.5], ["Se", "4i", 0.2332, 0, 0.7451], ["Se", "8j", 0.24, 0.1561, 0.2395]], "relaxed_in": "r²SCAN+rVV10", "starting_structure": "a calculated one from the Alexandria database"}, "ground_state": {"method": "r²SCAN+rVV10", "program": "dft", "energy_above_hull_meV_per_atom": 46}, "notes_on_the_results": {"notes": ["By their coarse meshes of k-points, the list's energies can be several meV off.", "Spins are parallel out to 7.28 Å, and opposed in all of the Pu–Pu pairs at 7.36 Å and in all at 8.55 Å. The spins form alternating (001) layers, 7.0 Å apart. With its spins parallel, the net moment is 4.06 μB per formula unit, which counts the spin outside the spheres too.", "This is the lowest state found from six collinear starts. The list's distances and energies, per Pu, are from rougher runs with fewer k-points, on the structure relaxed from parallel spins. With the full k-points, and relaxed only where that promised a gain, this state lies 35 meV per Pu below parallel spins. Relaxing this order promised next to no gain, so its structure is the one to which the parallel start relaxed. The list leaves out further states, from −17.8 up."]}}